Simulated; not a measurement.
{"formula": "Li2O", "space_group": "Pnma", "property": "effective masses", "method": {"name": "r²SCAN without spin–orbit coupling or phonons, as the bare bands' conductivity masses, averaged over each edge's carriers at 300 K", "program": "The DFT code and BoltzTraP2 26.3.1", "known_error": "In our tests against HSE06 with spin–orbit coupling, r²SCAN's mean masses were 8% off for the electrons of 12 semiconductors and 13% off for the holes of nine, which were mostly too light."}, "notes": ["A carrier's mass is the harmonic mean over directions.", "The distance to the next band is the least at one k-point, among the states within 0.1 eV of the edge.", "The remaining notes are on the crystal's structure and ground state.", "The gap in r²SCAN is typically 20 to 30% too narrow, by our tests."], "structure": {"cell": {"a": 5.054, "b": 3.09, "c": 5.814}, "sites": [["Li", "4c", 0.0108, 0.25, 0.1589], ["Li", "4c", 0.141, 0.25, 0.58], ["O", "4c", 0.254, 0.25, 0.9006]], "relaxed_in": "r²SCAN", "starting_structure": "a calculated one from the Materials Cloud three-dimensional crystals database, as copied in the data set Massive Atomic Diversity"}, "values": {"electron_mass_mₑ": 0.82, "electron_masses_by_direction_mₑ": {"along c": 0.75, "along b": 0.82, "along a": 0.91}, "electron_density_of_states_mass_mₑ": 0.81, "effective_density_of_conduction_states_at_300_K_per_cm3": 1.8e+19, "conduction_bottom_at": "Γ", "distance_to_the_next_conduction_band_eV": 1.19, "hole_mass_mₑ": 2.1, "hole_masses_by_direction_mₑ": {"along a": 1.3, "along b": 2.3, "along c": 4.2}, "hole_density_of_states_mass_mₑ": 3.3, "effective_density_of_valence_states_at_300_K_per_cm3": 1.5e+20, "valence_top_at": "Γ", "distance_to_the_next_valence_band_eV": 0.0}, "ground_state": {"method": "r²SCAN", "program": "dft", "energy_above_hull_meV_per_atom": 89, "magnetic_order": "none"}, "notes_on_the_results": {"notes": ["The remaining notes are on the crystal's structure and ground state.", "The crystal lies 89 meV per atom above another structure of this formula, a measured one (COD 4121514) in space group Fm-3m."]}, "run_times": {"this_property": ["r²SCAN single point with band energies (12 atoms, 108 k-points, bands at 105 k-points): 6 s on 4 vCPUs (Intel Xeon).", "r²SCAN single point with band energies, 4 runs (12 atoms, 108 k-points): from 3 s (bands at 243 k-points) to 6 s (bands at 320 k-points) on 16 vCPUs, summing to 17 s.", "BoltzTraP2, band interpolation and Boltzmann transport (12 atoms, 6 bands, 574 irreducible k-points): 9 s on 4 vCPUs (AMD EPYC).", "Together these used 5.5 vCPU-minutes."]}}